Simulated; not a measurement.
{"material": "amorphous HfO₂", "defect": "interstitial Pt", "method": "These results are calculated by density functional theory, in the hybrid HSE06 unless a key names another functional. The film is modelled by 6 periodic cells, with no surface, which were chosen from 12 for a low energy and a wide gap. First the learned potential PET-MAD-S 1.6 quenched them from the melt at about 70 K/ps, with springs to keep hot anions from pairing. r²SCAN then aged each by keeping whichever of over 100 local disturbances lowered it, and r²SCAN+rVV10 relaxed it to zero stress. Plain r²SCAN then relaxed its atoms once more. Each site is a random hollow of a cell. The film only relaxes about the defect, and isn't melted or annealed with it, so an impurity that was there during growth may be bonded otherwise. The search can move the defect by a bond or more, and to another place at each charge. Our plane-wave PAW DFT code relaxed each charge at fixed volume and spin, first in r²SCAN (500 eV) from distorted starts and from the neighbouring charges' structures, and then in HSE06 (450 eV) from the best of those, at Γ. Spin–orbit coupling and zero-point motion are left out. Charged cells have Kumagai and Oba's correction, and vertical levels that of Gake et al., both in our own code, with the film's dielectric constants from perturbation theory in r²SCAN, at Γ in one to three of its cells.", "known_error": "In our tests, mostly on vacancies, H and main-group guests in oxides and nitrides, a site's thermodynamic level in HSE06 moved by 0.05 eV in VASP at the same structures (root mean square), by 0.2 in a cell four times as large, and by 0.2 with 60% more starts, which moved a mean of six sites by 0.1. Most hardly moved, and a few by 1 eV or more. Those starts moved HSE06's vertical levels by 0.4 eV, and formation energies in both HSE06 and r²SCAN by 0.2, apart from two sites in Si₃N₄. Where we compared them, HSE06's gaps of such cells lay from about 1.5 eV under measured ones (SiO₂ and AlN) to about 1 over (Nb₂O₅), so whether a level near an edge is in a real film's gap isn't settled.", "check_against_measurements": "In HSE06, eleven vertical levels in amorphous oxides were 0.9 eV from measured absorption, photoemission and detrapping energies (root mean square), which misses our bar of 0.6, though an absorption also has the attraction that these leave out. The error in a change was 1.2 eV, against 2.1 for predicting none. HSE06's thermodynamic levels in two silicate glasses failed against redox potentials in melts: under 80% of pairs were in order, and changes were worse than predicting none. A melt compensates each charge and these cells don't, and the errors follow the defect's charge, by about 1 eV for each unit.", "definitions": "A level is the Fermi level at which two relaxed charges are equal in energy, whatever barrier lies between them. A vertical level keeps the atoms of its first charge, and has no attraction between electron and hole. Each method's edges are its own highest filled and lowest empty levels of the same cell with nothing added. They can be tail states, and they and the film's own traps can lie on the miscoordinated atoms that a fast quench leaves. U is the level at which a charge gains an electron less that at which it loses one. It is given only at sites where every carrier is on or beside the defect, and the spin on the Pt changes in both steps with no bond between anions made or broken, so its mean needn't be the difference of the mean levels. A carrier counts as spread if under about half of it lies in a sphere of 15 atoms' volume. So small a cell can't hold a shallow, hydrogen-like state. A state with no unpaired electron is spin-restricted. Each method has its own state of each charge, which is the lowest that it found, except that one with a spread carrier has to be 0.7 eV lower to count, and one with a carrier trapped elsewhere 0.5 eV. Charges that weren't tried can be lower, as the film itself can trap further carriers. A bond is any contact within 0.45 Å of the covalent radii's sum that no third atom bridges at over 80°. Formation energies have the Fermi level at the method's own valence edge, and exchange atoms with fcc Pt. They leave out what the glass itself gained, where undoing the defect shows a gain. If the Pt held all the change, its formal valence would be the charge. An atom's spin or share is that in its Voronoi cell.", "charges_tried": ["+4", "+3", "+2", "+1", "0", "−1"], "site": "5 of 6", "place_angstrom": [4.03, 5.21, 9.08], "the_host_cells_atoms_by_number_of_bonds_in_r2scan": {"Hf": {"5": 1, "6": 17, "7": 16, "8": 1, "9": 1}, "O": {"2": 2, "3": 48, "4": 22}}, "structure_before_relaxing_made_from_the_r2scan_host": {"lattice_angstrom": [[11.121, 0.202, -0.323], [0.203, 11.042, -0.149], [-0.323, -0.149, 10.817]], "positions_angstrom": {"Hf1": [4.98, 5.27, 3.17], "Hf2": [10.66, 5.91, 9.07], "Hf3": [10.78, 9.32, 4.62], "Hf4": [8.72, 0.39, 9.89], "Hf5": [2.32, 7.56, 9.04], "Hf6": [1.1, 0.61, 3.82], "Hf7": [5.89, 2.84, 9.09], "Hf8": [9.4, 3.11, 7.99], "Hf9": [2.0, 3.44, 8.98], "Hf10": [10.93, 4.09, 4.29], "Hf11": [3.6, 10.79, 1.56], "Hf12": [7.27, 9.58, 3.83], "Hf13": [7.41, 6.51, 8.43], "Hf14": [3.95, 2.83, 0.96], "Hf15": [3.06, 3.45, 5.33], "Hf16": [5.07, 8.08, 0.46], "Hf17": [4.77, 7.04, 6.09], "Hf18": [9.9, 5.91, 1.85], "Hf19": [1.32, 6.04, 6.31], "Hf20": [1.15, 1.34, 0.29], "Hf21": [9.69, 2.65, 1.61], "Hf22": [2.74, 8.35, 3.7], "Hf23": [10.43, 8.99, 8.41], "Hf24": [6.66, 0.23, 1.15], "Hf25": [2.11, 5.66, 0.87], "Hf26": [8.87, 1.4, 5.24], "Hf27": [3.83, 10.67, 5.91], "Hf28": [0.79, 0.04, 7.75], "Hf29": [7.2, 9.42, 6.94], "Hf30": [5.41, 1.33, 4.02], "Hf31": [8.52, 8.48, 0.38], "Hf32": [6.93, 5.32, 0.62], "Hf33": [4.43, 10.72, 9.2], "Hf34": [6.43, 3.91, 5.71], "Hf35": [0.59, 8.79, 1.26], "Hf36": [8.18, 6.65, 5.09], "O37": [8.67, 4.35, 1.07], "O38": [10.14, 7.97, 1.64], "O39": [5.57, 1.1, 10.1], "O40": [9.6, 5.77, 3.84], "O41": [1.12, 7.64, 5.08], "O42": [0.56, 7.69, 10.29], "O43": [5.56, 6.47, 1.66], "O44": [5.19, 10.17, 0.38], "O45": [9.01, 8.42, 4.2], "O46": [1.25, 2.38, 4.8], "O47": [3.94, 3.25, 9.78], "O48": [5.96, 7.8, 7.59], "O49": [0.91, 9.47, 3.23], "O50": [6.46, 4.76, 9.46], "O51": [1.7, 5.43, 9.55], "O52": [2.92, 0.15, 7.9], "O53": [0.31, 6.98, 7.92], "O54": [10.58, -0.02, 9.11], "O55": [3.12, 10.57, 3.61], "O56": [3.07, 6.75, 7.3], "O57": [9.07, 7.45, 9.44], "O58": [3.5, 6.95, 0.02], "O59": [9.49, 2.67, 3.74], "O60": [3.82, 1.52, 5.39], "O61": [0.0, 3.83, 8.78], "O62": [4.81, 3.33, 3.99], "O63": [5.56, 10.47, 4.6], "O64": [1.73, 7.18, 2.15], "O65": [0.06, 5.55, 0.54], "O66": [4.97, 1.23, 2.02], "O67": [7.13, 9.21, 1.81], "O68": [4.55, 5.03, 5.66], "O69": [10.21, 1.58, 6.78], "O70": [8.44, 3.38, 6.28], "O71": [6.57, 8.01, 5.03], "O72": [6.51, 7.24, 10.26], "O73": [10.36, 2.31, -0.39], "O74": [5.53, 10.49, 7.42], "O75": [10.8, 5.14, 6.0], "O76": [7.87, 2.03, 8.84], "O77": [2.0, 3.34, 0.27], "O78": [7.16, 0.42, 3.14], "O79": [8.53, 7.67, 6.91], "O80": [7.39, 10.06, 10.35], "O81": [1.75, 4.89, 4.66], "O82": [3.7, 8.69, 5.56], "O83": [8.36, -1.0, 8.35], "O84": [6.99, 5.67, 6.59], "O85": [2.42, 1.56, 2.18], "O86": [3.38, 4.58, 2.01], "O87": [4.05, 6.82, 4.01], "O88": [1.18, 1.61, 9.02], "O89": [6.84, 5.29, 4.09], "O90": [5.77, 3.83, 1.31], "O91": [3.92, 8.78, 2.04], "O92": [2.39, 3.99, 7.09], "O93": [8.87, 5.04, 8.53], "O94": [8.27, 1.39, 0.86], "O95": [10.12, 9.84, -0.04], "O96": [8.08, 10.58, 5.48], "O97": [11.11, 1.24, 1.8], "O98": [1.44, 9.28, 8.47], "O99": [1.82, 10.35, 0.72], "O100": [5.49, 3.0, 7.24], "O101": [10.67, 9.74, 6.53], "O102": [1.69, 10.79, 5.66], "O103": [6.91, 2.06, 5.01], "O104": [10.45, 11.26, 4.11], "O105": [3.31, 0.96, -0.1], "O106": [8.13, 6.72, 1.45], "O107": [3.96, 8.71, 9.39], "O108": [11.02, 4.19, 2.27], "Pt109": [4.03, 5.21, 9.08]}}, "gap_in_hse06_ev": 5.72, "gap_in_r2scan_ev": 4.56, "levels": [{"charges": "+4/+3", "above_valence_edge_in_hse06_ev": 1.23, "below_conduction_edge_in_hse06_ev": 4.49, "above_valence_edge_in_r2scan_ev": 0.59}, {"charges": "+3/+2", "above_valence_edge_in_hse06_ev": 1.22, "below_conduction_edge_in_hse06_ev": 4.5, "above_valence_edge_in_r2scan_ev": 0.55}, {"charges": "+2/+1", "above_valence_edge_in_hse06_ev": 2.78, "below_conduction_edge_in_hse06_ev": 2.94, "above_valence_edge_in_r2scan_ev": 1.87}, {"charges": "+1/0", "above_valence_edge_in_hse06_ev": 2.3, "below_conduction_edge_in_hse06_ev": 3.42, "above_valence_edge_in_r2scan_ev": 1.49}, {"charges": "0/−1", "above_valence_edge_in_hse06_ev": 4.7, "below_conduction_edge_in_hse06_ev": 1.02, "above_valence_edge_in_r2scan_ev": 3.76}, {"charges": "+4/+2", "above_valence_edge_in_hse06_ev": 1.22, "below_conduction_edge_in_hse06_ev": 4.49, "above_valence_edge_in_r2scan_ev": 0.57}, {"charges": "+2/0", "above_valence_edge_in_hse06_ev": 2.54, "below_conduction_edge_in_hse06_ev": 3.18, "above_valence_edge_in_r2scan_ev": 1.68}], "vertical_levels": [{"from_charge": "+4", "to_charge": "+3", "above_valence_edge_in_hse06_ev": 2.97, "below_conduction_edge_in_hse06_ev": 2.75}, {"from_charge": "+3", "to_charge": "+4", "above_valence_edge_in_hse06_ev": -0.2, "below_conduction_edge_in_hse06_ev": 5.92, "notes_on_hse06": ["Here it lies within the valence band."]}, {"from_charge": "+3", "to_charge": "+2", "above_valence_edge_in_hse06_ev": 3.2, "below_conduction_edge_in_hse06_ev": 2.51}, {"from_charge": "+2", "to_charge": "+3", "above_valence_edge_in_hse06_ev": 0.03, "below_conduction_edge_in_hse06_ev": 5.68}, {"from_charge": "+2", "to_charge": "+1", "above_valence_edge_in_hse06_ev": 4.98, "below_conduction_edge_in_hse06_ev": 0.73}, {"from_charge": "+1", "to_charge": "+2", "above_valence_edge_in_hse06_ev": 0.76, "below_conduction_edge_in_hse06_ev": 4.95}, {"from_charge": "+1", "to_charge": "0", "above_valence_edge_in_hse06_ev": 3.85, "below_conduction_edge_in_hse06_ev": 1.86}, {"from_charge": "0", "to_charge": "+1", "above_valence_edge_in_hse06_ev": 1.29, "below_conduction_edge_in_hse06_ev": 4.43}, {"from_charge": "−1", "to_charge": "0", "above_valence_edge_in_hse06_ev": 2.93, "below_conduction_edge_in_hse06_ev": 2.79}], "u_by_charge_in_hse06_ev": {"+3": -0.01, "+2": 1.56, "+1": -0.48, "0": 2.4}, "states_in_hse06": [{"charge": "+4", "unpaired_electrons": 0, "carriers": "on or beside the defect", "lowest_of_the_charges_tried_at_fermi_levels": "below 1.22 eV", "formation_energy_in_r2scan_ev": -1.85, "correction_included_in_hse06_ev": 2.77, "bonds_of_the_added_Pt": "O at 1.94, O at 1.94, O at 1.98, O at 2.06, O at 2.10, O at 2.33 Å", "other_minima": [{"uncorrected_energy_over_this_in_hse06_ev": 1.13, "unpaired_electrons": 2}], "unpaired_electrons_tried_in_either_method": [0, 2, 4], "starts": {"HSE06": 2, "r²SCAN": 27}, "largest_force_ev_per_angstrom": 0.028, "relaxed_positions_of_atoms_that_moved_over_0.15_angstrom": {"Hf7": [6.17, 2.73, 9.42], "Hf8": [9.61, 2.97, 8.13], "Hf9": [1.85, 3.41, 8.97], "Hf10": [10.72, 4.18, 4.28], "Hf13": [7.59, 6.58, 8.37], "Hf14": [4.03, 2.76, 0.74], "Hf15": [2.88, 3.32, 5.12], "Hf17": [4.89, 7.25, 6.1], "Hf19": [1.17, 6.24, 6.28], "Hf32": [6.97, 5.44, 0.36], "Hf34": [6.7, 4.0, 5.79], "Hf36": [8.49, 6.68, 5.13], "O37": [8.65, 4.35, 0.9], "O40": [9.35, 5.61, 3.62], "O43": [5.61, 6.32, 1.53], "O47": [3.89, 3.37, 9.51], "O50": [6.13, 4.98, 9.07], "O54": [10.67, -0.14, 9.21], "O56": [3.15, 6.48, 7.45], "O61": [0.05, 4.08, 8.26], "O62": [4.71, 3.49, 4.1], "O65": [0.18, 5.45, 0.57], "O68": [4.94, 5.19, 6.17], "O70": [8.63, 3.31, 6.36], "O75": [10.43, 5.79, 5.69], "O79": [8.67, 7.85, 6.99], "O81": [1.57, 4.86, 4.86], "O84": [7.53, 5.64, 6.6], "O86": [3.61, 4.48, 1.87], "O87": [4.05, 6.69, 4.14], "O88": [0.91, 1.69, 8.98], "O90": [6.0, 3.62, 0.54], "O92": [2.81, 3.79, 7.08], "O93": [8.88, 4.93, 8.88], "O95": [10.08, 9.92, 0.19], "O100": [5.57, 3.09, 7.48], "Pt109": [4.41, 4.58, 7.93]}}, {"charge": "+3", "unpaired_electrons": 1, "carriers": "on or beside the defect", "formation_energy_in_r2scan_ev": -1.26, "correction_included_in_hse06_ev": 1.79, "bonds_of_the_added_Pt": "O at 1.98, O at 2.00, O at 2.01, O at 2.09, O at 2.17 Å", "atoms_with_most_spin": [{"atom": "Pt109", "spin": 0.59}, {"atom": "O100", "spin": 0.31, "from_the_added_atom_angstrom": 2.2, "bonds": "Hf at 2.02, Hf at 2.10, Pt at 2.17 Å"}], "other_minima": [{"uncorrected_energy_over_this_in_hse06_ev": 0.24, "unpaired_electrons": 1}], "unpaired_electrons_tried_in_either_method": [1, 3], "starts": {"HSE06": 2, "r²SCAN": 28}, "largest_force_ev_per_angstrom": 0.032, "relaxed_positions_of_atoms_that_moved_over_0.15_angstrom": {"Hf4": [8.78, 0.27, 10.0], "Hf7": [6.22, 2.67, 9.4], "Hf8": [9.67, 2.93, 8.17], "Hf10": [10.73, 4.2, 4.3], "Hf13": [7.58, 6.54, 8.4], "Hf14": [4.02, 2.78, 0.79], "Hf15": [2.89, 3.36, 5.21], "Hf17": [4.77, 7.23, 6.19], "Hf19": [1.13, 6.31, 6.26], "Hf32": [6.96, 5.39, 0.4], "Hf34": [6.7, 3.97, 5.89], "Hf36": [8.44, 6.66, 5.12], "O37": [8.65, 4.32, 0.92], "O40": [9.34, 5.6, 3.61], "O41": [1.11, 7.78, 5.01], "O43": [5.6, 6.32, 1.57], "O47": [3.89, 3.24, 9.58], "O50": [6.22, 4.89, 9.15], "O54": [10.62, -0.15, 9.2], "O61": [0.06, 4.08, 8.27], "O62": [4.68, 3.53, 4.13], "O65": [0.2, 5.45, 0.57], "O68": [4.96, 5.2, 6.32], "O70": [8.61, 3.25, 6.44], "O71": [6.59, 8.09, 5.16], "O75": [10.38, 5.8, 5.68], "O76": [7.98, 1.92, 8.9], "O79": [8.65, 7.84, 7.0], "O81": [1.57, 4.88, 4.91], "O84": [7.6, 5.6, 6.63], "O86": [3.61, 4.51, 1.89], "O87": [4.01, 6.68, 4.2], "O88": [0.87, 1.7, 9.0], "O89": [6.78, 5.33, 4.26], "O90": [5.99, 3.58, 0.59], "O92": [2.82, 3.78, 7.16], "O93": [8.91, 4.91, 8.9], "O95": [10.07, 9.91, 0.24], "O100": [5.79, 2.87, 7.44], "O103": [6.94, 2.21, 4.95], "Pt109": [4.47, 4.46, 8.09]}}, {"charge": "+2", "unpaired_electrons": 0, "carriers": "on or beside the defect", "lowest_of_the_charges_tried_at_fermi_levels": "above 1.22 eV and below 2.54 eV", "formation_energy_in_r2scan_ev": -0.71, "correction_included_in_hse06_ev": 0.93, "bonds_of_the_added_Pt": "O at 1.98, O at 2.02, O at 2.04, O at 2.13 Å", "other_minima": [{"uncorrected_energy_over_this_in_hse06_ev": 0.25, "unpaired_electrons": 0}], "unpaired_electrons_tried_in_either_method": [0, 2], "starts": {"HSE06": 2, "r²SCAN": 25}, "largest_force_ev_per_angstrom": 0.029, "relaxed_positions_of_atoms_that_moved_over_0.15_angstrom": {"Hf1": [4.98, 5.12, 2.99], "Hf3": [10.94, 9.52, 4.64], "Hf5": [2.2, 7.52, 9.18], "Hf7": [5.83, 2.72, 9.0], "Hf11": [3.6, 10.62, 1.55], "Hf12": [7.5, 9.65, 3.82], "Hf13": [7.5, 6.65, 8.36], "Hf14": [3.9, 2.67, 0.98], "Hf15": [3.01, 3.28, 5.43], "Hf16": [5.1, 8.0, 0.3], "Hf17": [5.26, 6.95, 5.72], "Hf18": [9.68, 5.94, 1.85], "Hf19": [1.18, 6.31, 6.32], "Hf20": [1.09, 1.15, 0.23], "Hf22": [2.81, 8.2, 3.64], "Hf25": [1.62, 5.11, 1.3], "Hf27": [3.89, 10.53, 5.86], "Hf32": [6.84, 5.28, 0.47], "Hf36": [8.56, 6.71, 5.21], "O40": [9.24, 5.5, 3.71], "O41": [1.23, 7.77, 5.05], "O45": [9.25, 8.46, 4.22], "O48": [6.1, 7.9, 7.43], "O50": [6.13, 4.79, 9.26], "O51": [1.56, 5.35, 10.05], "O55": [3.25, 10.32, 3.59], "O56": [2.83, 6.49, 7.51], "O58": [4.17, 6.56, -0.72], "O59": [9.6, 2.77, 3.68], "O60": [3.73, 1.35, 5.2], "O61": [0.05, 4.03, 8.45], "O62": [4.84, 3.44, 4.31], "O63": [5.74, 10.5, 4.72], "O64": [1.64, 6.97, 2.15], "O65": [-0.28, 5.38, 0.56], "O68": [4.72, 5.06, 6.38], "O71": [6.86, 8.1, 5.0], "O72": [6.54, 7.33, 10.13], "O75": [10.46, 5.75, 5.71], "O77": [1.9, 3.14, 0.38], "O79": [8.7, 7.83, 7.0], "O81": [1.7, 4.84, 5.07], "O82": [3.91, 8.52, 5.49], "O84": [7.3, 5.73, 6.55], "O85": [2.47, 1.38, 2.25], "O86": [3.27, 4.3, 2.17], "O87": [3.99, 6.55, 3.99], "O89": [6.46, 5.55, 4.33], "O91": [3.74, 8.54, 1.8], "O92": [2.62, 3.3, 7.28], "O93": [8.81, 5.01, 8.72], "O96": [8.24, 10.71, 5.45], "O100": [5.63, 2.7, 7.13], "O103": [7.07, 2.27, 4.79], "O104": [10.53, 11.38, 4.05], "O106": [7.99, 6.71, 1.27], "O107": [3.76, 8.81, 9.5], "O108": [11.27, 4.47, 2.34], "Pt109": [4.42, 5.63, 8.31]}}, {"charge": "+1", "unpaired_electrons": 1, "carriers": "on or beside the defect", "formation_energy_in_r2scan_ev": 1.15, "correction_included_in_hse06_ev": 0.4, "bonds_of_the_added_Pt": "O at 2.08, O at 2.10, O at 2.27 Å", "atoms_with_most_spin": [{"atom": "Pt109", "spin": 0.7}, {"atom": "O68", "spin": 0.17, "from_the_added_atom_angstrom": 2.3, "bonds": "Hf at 2.09, Hf at 2.19, Pt at 2.27, Hf at 2.33 Å"}], "other_minima": [{"uncorrected_energy_over_this_in_hse06_ev": 0.14, "unpaired_electrons": 1}], "unpaired_electrons_tried_in_either_method": [1, 3], "starts": {"HSE06": 3, "r²SCAN": 24}, "largest_force_ev_per_angstrom": 0.029, "relaxed_positions_of_atoms_that_moved_over_0.15_angstrom": {"Hf1": [5.05, 5.23, 3.01], "Hf7": [5.85, 2.69, 8.98], "Hf13": [7.45, 6.64, 8.32], "Hf17": [4.93, 7.08, 6.0], "Hf29": [7.25, 9.58, 6.94], "O48": [6.06, 7.98, 7.48], "O50": [6.22, 4.71, 9.3], "O62": [4.82, 3.45, 4.13], "O68": [4.6, 5.01, 6.08], "O75": [10.75, 5.25, 5.91], "O84": [7.13, 5.72, 6.53], "O87": [4.09, 6.68, 4.03], "O93": [8.8, 5.06, 8.66], "O100": [5.55, 2.76, 7.11], "O103": [7.01, 2.22, 4.79], "Pt109": [4.57, 5.53, 8.29]}}, {"charge": "0", "unpaired_electrons": 0, "carriers": "on or beside the defect", "lowest_of_the_charges_tried_at_fermi_levels": "above 2.54 eV and below 4.70 eV", "formation_energy_in_r2scan_ev": 2.65, "bonds_of_the_added_Pt": "O at 2.07, O at 2.08 Å", "unpaired_electrons_tried_in_either_method": [0, 2], "starts": {"HSE06": 2, "r²SCAN": 26}, "largest_force_ev_per_angstrom": 0.039, "relaxed_positions_of_atoms_that_moved_over_0.15_angstrom": {"Hf7": [5.85, 2.8, 9.26], "Hf34": [6.48, 3.92, 5.86], "O47": [3.83, 3.02, 9.68], "O48": [6.06, 8.0, 7.51], "O50": [6.31, 4.88, 9.33], "O56": [3.13, 6.62, 7.37], "O58": [3.36, 7.04, 0.13], "O62": [4.6, 3.27, 3.72], "O68": [4.59, 4.93, 5.54], "O86": [3.51, 4.6, 1.84], "O90": [5.88, 3.61, 0.73], "O100": [5.62, 2.95, 7.34], "O103": [6.92, 2.22, 4.86], "Pt109": [4.59, 5.65, 8.48]}}, {"charge": "−1", "unpaired_electrons": 1, "carriers": "on or beside the defect", "lowest_of_the_charges_tried_at_fermi_levels": "above 4.70 eV", "formation_energy_in_r2scan_ev": 6.41, "correction_included_in_hse06_ev": -0.21, "bonds_of_the_added_Pt": "O at 2.42, Hf at 2.78, Hf at 2.84 Å", "atoms_with_most_spin": [{"atom": "Pt109", "spin": 0.55}, {"atom": "O56", "spin": 0.14, "from_the_added_atom_angstrom": 2.5, "bonds": "Hf at 2.06, Hf at 2.10, Hf at 2.13 Å"}, {"atom": "O50", "spin": 0.14, "from_the_added_atom_angstrom": 2.4, "bonds": "Hf at 2.01, Hf at 2.04, Hf at 2.35, Pt at 2.42 Å"}], "other_minima": [{"uncorrected_energy_over_this_in_hse06_ev": 0.5, "unpaired_electrons": 1, "carriers": "some trapped elsewhere in the film"}], "unpaired_electrons_tried_in_either_method": [1], "starts": {"HSE06": 2, "r²SCAN": 17}, "largest_force_ev_per_angstrom": 0.011, "relaxed_positions_of_atoms_that_moved_over_0.15_angstrom": {"Hf14": [3.85, 2.87, 1.19], "Hf34": [6.51, 3.93, 5.89], "O47": [3.96, 3.15, 9.93], "O48": [6.05, 7.95, 7.53], "O50": [6.63, 4.63, 9.62], "O58": [3.33, 7.09, 0.09], "O62": [4.32, 3.18, 3.55], "O68": [4.61, 4.8, 5.48], "O86": [3.34, 4.74, 1.91], "O100": [5.64, 2.85, 7.31], "O103": [6.87, 2.32, 4.76], "Pt109": [4.66, 5.55, 8.55]}}]}